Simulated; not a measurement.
{"formula": "DyHCl2", "space_group": "P6_3/mmc", "property": "effective masses", "method": {"name": "r²SCAN+rVV10 without spin–orbit coupling or phonons, as the bare bands' conductivity masses, averaged over each edge's carriers at 300 K", "program": "Our DFT code and BoltzTraP2 26.3.1", "known_error": "We have no test with 4f electrons in the core, and in our tests against HSE06 with spin–orbit coupling, r²SCAN's mean masses were 8% off for the electrons of 12 semiconductors and 13% off for the holes of nine, which were mostly too light."}, "notes": ["A carrier's mass is the harmonic mean over directions.", "The distance to the next band is the least at one k-point, among the states within 0.1 eV of the edge.", "Real 4f levels, which are left out, can lie within the gap, and then take the place of a band edge.", "The remaining notes are on the crystal's structure and ground state.", "Dy is calculated as trivalent, with its 4f electrons held in the core, so their moment and levels are left out. Its PAW file is pslibrary's, regenerated with an added f projector that was set by agreement with VASP.", "The gap in r²SCAN+rVV10 is usually too narrow, but the 4f levels that are left out, above all Pr's and Tb's, can really lie inside a wide gap, and make the real one narrower still."], "structure": {"cell": {"a": 3.713, "c": 12.933}, "sites": [["Dy", "2b", 0, 0, 0.25], ["H", "2c", "1/3", "2/3", 0.25], ["Cl", "4f", "1/3", "2/3", 0.6148]], "relaxed_in": "r²SCAN+rVV10", "starting_structure": "a calculated one from the Open Quantum Materials Database"}, "values": {"electron_mass_mₑ": 1.3, "electron_masses_by_direction_mₑ": {"in the ab plane": 1.0, "along c": 3.6}, "electron_density_of_states_mass_mₑ": 1.7, "effective_density_of_conduction_states_at_300_K_per_cm3": 5.4e+19, "conduction_bottom_at": "Γ", "distance_to_the_next_conduction_band_eV": 0.0, "hole_mass_mₑ": 1.6, "hole_masses_by_direction_mₑ": {"in the ab plane": 2.0, "along c": 1.2}, "hole_density_of_states_mass_mₑ": 1.9, "effective_density_of_valence_states_at_300_K_per_cm3": 6.5e+19, "valence_top_at": "Γ", "distance_to_the_next_valence_band_eV": 0.25}, "ground_state": {"method": "r²SCAN+rVV10", "program": "our DFT code", "energy_above_hull_meV_per_atom": 0, "magnetic_order_without_4f_moments": "none"}, "run_times": {"this_property": ["Our DFT code, r²SCAN+rVV10 single point with band energies, 4 runs (8 atoms, 72 k-points): from 10 s (bands at 81 k-points) to 15 s (bands at 39 k-points) on 4 vCPUs (Intel Xeon), summing to 51 s.", "Our DFT code, r²SCAN+rVV10 single point with band energies, 2 runs (8 atoms, 72 k-points, bands at 320 k-points): 8 to 12 s each on 16 vCPUs (Intel Xeon).", "BoltzTraP2, band interpolation and Boltzmann transport (8 atoms, 8 bands, 224 irreducible k-points): 24 s on 4 vCPUs (AMD EPYC).", "Together these used 10 vCPU-minutes."]}}